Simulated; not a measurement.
{"formula": "NaMnCl4", "space_group": "C2/c", "property": "relaxed structure and formation energy", "method": {"name": "r²SCAN+U+rVV10 (U = 1.7 eV on Mn)", "program": "dft", "known_error": "On oxides and halides with a U in our tests, it missed measured formation enthalpies by 0.03 eV per atom and volumes by 2% on average. Its competing phases and elements may have used any of our builds. Put on one zero, their energies agreed within 0.13 meV per atom in nine of ten, but about one magnetic run in fifty ended in another state."}, "notes": ["A learned potential took the relaxation's first steps, and DFT finished it. No distortion of lower symmetry was looked for, except any that an order of spins or orbitals brings, so the crystal may be unstable against one.", "The hull is built from a list of measured and predicted phases of these elements, in the same method. Most of those were relaxed by a learned potential and then loosely by DFT, which in a few left the potential's cell as it was.", "The energies of the metals with a U, and of O₂, F₂ and Cl₂, each have a shift that is fitted to measured formation enthalpies.", "A label such as Cl1 counts that element's sites, in the structure's order.", "The formation energy is relative to bcc Na, Mn's fitted energy and Cl₂'s fitted energy.", "Its gap is called direct or indirect in the zone of the magnetic cell, which is twice as large as the crystal's primitive cell and folds its bands.", "In our tests on five chlorides and bromides, the gap in r²SCAN with a U was up to 1.5 eV too narrow.", "r²SCAN+U+rVV10 can choose the wrong magnetic order, or give one to a crystal that really has none."], "caution": "Some of these results are doubtful; see the notes after them.", "structure": {"cell": {"a": 15.344, "b": 3.746, "c": 11.657, "beta": 122.59}, "sites": [["Na", "4e", 0, 0.2426, 0.25], ["Mn", "4c", 0.25, 0.25, 0], ["Cl", "8f", 0.0849, 0.2557, 0.955], ["Cl", "8f", 0.2033, 0.1727, 0.3323]], "relaxed_in": "r²SCAN+U+rVV10 (U = 1.7 eV on Mn)", "before_relaxation": {"source": "a calculated one from the Alexandria database", "space_group": "C2/c", "cell": {"a": 15.81, "b": 3.84, "c": 13.075, "beta": 124.63}, "sites": [["Na", "4e", 0, 0.2374, 0.25], ["Mn", "4c", 0.25, 0.25, 0], ["Cl", "8f", 0.0836, 0.2585, 0.9388], ["Cl", "8f", 0.211, 0.1552, 0.3495]]}}, "values": {"formation_energy_eV_per_atom": -1.525, "energy_above_hull_meV_per_atom": 7, "band_gap_eV": 1.44, "gap_is_direct": false, "least_direct_gap_eV": 1.53, "density_g_per_cm3": 2.59, "volume_Å3_per_atom": 23.52, "magnetic_order": "antiferromagnetic", "kind_of_order_is_decided_in_this_method": true, "net_moment_μB_per_formula_unit": 0.0, "dimensions_of_bonding": 2, "is_polar": false, "nearest_neighbours_Å": {"Mn–Cl": 2.29, "Na–Cl": 2.74}, "neighbours": {"Na": "6 Cl (2 at 2.74 and 4 at 2.75 Å) [NaCl₆ octahedron, angles 73 to 107°]", "Mn": "6 Cl (2 at 2.29, 2 at 2.31 and 2 at 2.74 Å) [MnCl₆ octahedron, uneven bonds, angles 85 to 95°]", "Cl1": "1 Mn at 2.29 Å and 2 Na at 2.75 Å", "Cl2": "2 Mn at 2.31 and 2.74 Å and 1 Na at 2.74 Å"}, "shortest_distances_of_other_pairs_Å": {"Na–Na": 3.75, "Mn–Mn": 3.75, "Na–Mn": 3.82}, "lowest_mixture_of_other_formulas": [{"formula": "MnCl3", "space_group": "P-1", "share_of_atoms": 0.5, "formation_energy_eV_per_atom": -1.253, "structure_is_by_analogy": true}, {"formula": "Na6MnCl8", "space_group": "Fm-3m", "share_of_atoms": 0.312, "formation_energy_eV_per_atom": -2.003, "structure_is_from": "the Materials Project"}, {"formula": "Na2MnCl6", "space_group": "P2_1/c", "share_of_atoms": 0.188, "formation_energy_eV_per_atom": -1.496, "structure_is_from": "Alexandria"}], "energy_above_that_mixture_meV_per_atom": 7}, "notes_on_the_results": {"notes": ["Through its 6 Cl, Na shares edges with 2 Na and 4 Mn. Through its 6 Cl, Mn shares edges with 4 Na and 2 Mn.", "The strongest bonds, judged by their lengths, form layers, and the shortest contact between those is Cl–Cl at 3.49 Å.", "Learned potentials relaxed some other structures of this formula and put them higher, and DFT didn't calculate them, so one may still be lower.", "Occupations of the d shells' natural orbitals, out of 1 for each spin, with U = 1.7 eV on Mn: Mn, majority 1.00 × 3, 0.99, 0.62 and minority 0.26, 0.12, 0.07, 0.06, 0.05.", "The electrons with a U may settle in several states, and this is the lowest that a search found in this cell."]}, "run_times": {"relaxation_and_ground_state": ["The learned potential PET-OMat, first guess at the structure, which DFT may not use (12 atoms): 9 s on 4 vCPUs (Intel Xeon).", "r²SCAN+U+rVV10 single point, 5 runs (12 atoms, spin-polarised): from 11 s (36 k-points, light settings) to 14 s (36 k-points) on 4 vCPUs (AMD EPYC), summing to 64 s.", "r²SCAN+U+rVV10 single point, 19 runs (spin-polarised, light settings): from 4 s (12 atoms, 81 k-points) to 20 s (48 atoms, 16 k-points) on 16 vCPUs (AMD EPYC), summing to 3.2 min.", "r²SCAN+U+rVV10 search for the lowest filling of the orbitals, 2 runs (spin-polarised, light settings): 21 s (12 atoms, 10 k-points) and 32 s (24 atoms, 6 k-points) on 4 vCPUs (AMD EPYC).", "r²SCAN+U+rVV10 relaxation, 4 runs (spin-polarised): from 11 s (12 atoms, 36 k-points, 2 steps) to 29 s (24 atoms, 72 k-points, 4 steps) on 16 vCPUs (AMD EPYC), summing to 71 s.", "r²SCAN+U+rVV10 single point with band energies, 2 runs (24 atoms, 72 k-points, spin-polarised): 34 s (bands at 39 k-points) and 53 s (bands at 85 k-points) on 16 vCPUs (AMD EPYC).", "Together these used 1.7 vCPU-hours."]}}